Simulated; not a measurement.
{"formula": "ZrAuZn", "space_group": "P6_3/mmc", "property": "optical response and colour of a metal", "method": {"name": "r²SCAN", "program": "dft", "known_error": "In our tests on 21 metals, its reflectance near 633 nm missed the measured one by 4 percentage points in the median, but by 19 to 28 in copper, TiN and AuAl₂, and in an earlier test by 38 in VN."}, "notes": ["The spectrum is that of independent particles, without local fields or spin–orbit coupling. The free electrons' damping isn't calculated, but taken as 0.1 eV. The transitions between bands are smeared by 0.1 eV, and their lifetimes, which would smooth peaks and dips, are left out.", "A reflectance is a flat surface's at normal incidence, and the colour is that of its mirror reflection in daylight. They and ε are means over polarisations. The film is free-standing and has that mean ε, and the sunlight is AM1.5G. The sphere is far smaller than the wavelength, and a value for a range is a mean over photon energy.", "r²SCAN puts the filled d bands of Au too high, so any transitions from them begin too low, in a true metal by some tenths of an eV.", "The lowest plasmon is taken as the first energy at which ε₁ rises through zero with an ε₂ under 2, or under 5 if that zero is sharp. The strongest peak of energy loss can lie far higher. Over 8 eV ε₁ often grazes zero, so the plasmon can be many eV wide, and another zero could have counted. Its energy hasn't been tested against measurement."], "values": {"unscreened_plasma_energy_of_free_electrons_eV": 5.36, "least_unscreened_plasma_energy_over_polarisations_eV": 3.57, "polarisation_of_plasmon_and_onset": "along c", "lowest_plasmon_eV": 14.16, "interband_onset_eV": null, "reflectance_percent": {"450 nm": 57, "550 nm": 61, "633 nm": 61, "650 nm": 60}, "permittivity_at_633_nm": {"ε1": -2.4, "ε2": 24}, "interband_ε2": {"0.5 eV": 43, "0.75 eV": 32, "1 eV": 32, "1.25 eV": 32, "1.5 eV": 28, "2 eV": 24, "3 eV": 11, "5 eV": 8.1}, "plasmonic_quality_−ε1/ε2_at_633_nm": 0.1, "colour_CIELAB": {"L*": 82, "a*": 1, "b*": 4, "C*": 4}, "sunlight_absorbed_by_an_opaque_piece_percent": 38, "daylight_through_a_10_nm_film_percent": 22, "width_of_hyperbolic_range_eV": 0.0, "absorption_of_a_small_sphere_in_water_um2_per_um3": {"400 to 700 nm": 15, "700 to 1350 nm": 4.1}, "mean_interband_ε2_from_800_to_2500_nm": 32}, "structure": {"cell": {"a": 4.566, "c": 5.822}, "sites": [["Zr", "2a", 0, 0, 0], ["Au", "2c", "1/3", "2/3", 0.25], ["Zn", "2d", "1/3", "2/3", 0.75]], "relaxed_in": "r²SCAN", "starting_structure": "a calculated one from the Alexandria database"}, "ground_state": {"method": "r²SCAN", "program": "dft", "energy_above_hull_meV_per_atom": 0, "magnetic_order": "none"}, "notes_on_the_results": {"notes": ["The free electrons' plasma energy is 5.36 eV (3.6 across c and 7.8 along c). The plasmon is given for light polarised along c, where the crystal conducts best. That polarisation's ε₁ first rises through zero at 4.50 eV, but with an ε₂ of 5.6 that is too damped to count as a plasmon. The lowest zero that is sharp, or has little loss, is the plasmon at 14.16 eV.", "Up to 8 eV, the mean ε₂ of the transitions between bands has a local peak of 9.9 at 5.7 eV. For light polarised along c, the ε₂ of the transitions between bands is already over 1 at 0.3 eV, the lowest energy that is looked at, so no onset is given. A clear window, in which it stays under 1 just above the plasmon, is looked for only where the plasmon lies under 5 eV.", "At 633 nm, by axis, ε is 4.6 + 25i across c and −17 + 21i along c. Depending on the polarisation, it reflects 55% across c and 72% along c, a contrast of 17 points.", "Between 0.5 and 5 eV, a small sphere of it in water absorbs with its most prominent peak at 3.95 eV, where its cross-section for each volume is 55 μm² per μm³ and ε is −3.4 + 4.6i for the polarisation that absorbs most. The sphere's plasmon needs ε₁ near −3.5 and a small ε₂.", "From 3.11 eV to 4.39 eV, ε₁ is negative for one polarisation and positive for another, and that is the widest of several such stretches. But to count as hyperbolic it has to be larger in size than ε₂ in both, and no such range is 0.05 eV wide. Within that stretch it comes nearest at 4.16 eV, where ε is 3.8 + 9.4i across c and −2.0 + 4.9i along c."]}, "run_times": {"this_property": ["r²SCAN single point with independent-particle optics (6 atoms, 800 k-points, 87 bands, k·p interpolation between the k-points): 54 s on 4 vCPUs (AMD EPYC)."]}}